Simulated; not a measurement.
{"formula": "CsPdRhF6", "space_group": "Imma", "property": "band gap", "method": {"name": "HSE06, without phonons or spin–orbit coupling", "program": "dft", "known_error": "In our one test on a magnet of a 4d or 5d metal HSE06's gap was about 2 eV wider than the measured one, and in 44 magnetic insulators of 3d metals it missed by 0.7 eV on average."}, "notes": ["Excitations within a partly filled d shell can absorb light far below this gap.", "Coordinates of k are in the reciprocal axes of the conventional cell.", "The remaining notes are on the crystal's structure and ground state.", "r²SCAN can choose the wrong magnetic order, or give one to a crystal that really has none."], "values": {"band_gap_eV": 3.11, "gap_type": "direct", "valence_top_at": "Γ", "conduction_bottom_at": "Γ", "least_direct_gap_eV": 3.11}, "structure": {"cell": {"a": 7.479, "b": 7.64, "c": 10.661}, "sites": [["Cs", "4e", 0, 0.25, 0.6212], ["Pd", "4a", 0, 0, 0], ["Rh", "4c", 0.25, 0.25, 0.25], ["F", "4e", 0, 0.25, 0.313], ["F", "4e", 0, 0.25, 0.9102], ["F", "16j", 0.22, 0.0618, 0.1248]], "relaxed_in": "r²SCAN", "starting_structure": "a calculated one from the Alexandria database"}, "ground_state": {"method": "r²SCAN", "program": "dft", "energy_above_hull_meV_per_atom": 0, "band_gap_eV": 1.46, "magnetic_order": "antiferromagnetic"}, "notes_on_the_results": {"notes": ["The conduction bands are as low at the zone-boundary point k = (0, 0.5, 0.5), to within 0.01 eV."]}, "run_times": {"this_property": ["HSE06 single point with band energies (18 atoms, 3×3×3 k-mesh, bands at 4 k-points, spin-polarised): 2.2 min on 16 vCPUs (Intel Xeon)."]}}